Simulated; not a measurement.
{"formula": "C12H8N2O4S3", "space_group": "P2_12_12", "property": "orbital make-up of the electronic states", "method": {"name": "r²SCAN+rVV10, with Löwdin's projections of the states", "program": "our DFT code", "known_error": "In our tests on 61 crystals, our DFT code and VASP agreed within 0.05 eV on a centre and 1 point on a share nine times in ten, but another choice of orbitals often changes a share by 10 to 60% of itself, and typically moves a centre by 0.1 eV, or by 0.3 for an early metal's d and 0.7 for a metal's p."}, "notes": ["Our DFT code projects the states on free atoms' orbitals, made orthogonal by Löwdin's method, and our own script averages over energy, so counts and shares are approximate.", "A shell's centre is the mean energy of the middle 80% of its filled states, over all its element's atoms, and its marks are the means around their 10% and 90% points. Its count includes its share of the bonds, so a formally empty shell has one too.", "What a shell has below the lowest energy that is counted, as in the 2s bands of N, O and F, is left out, so its count can be short.", "Energies are from the valence-band top, and states are counted down to −12 eV. A shell may have gaps between its marks, so its centre is a mean and needn't be a level. Weight in a distant band can pull a mark far out, and the centre too.", "The shares of the highest filled and the lowest empty state are means over any states that are degenerate with them. Those within 0.3 eV can differ, since a flatter band nearby can outweigh that state.", "The rest of the states lies in shells that aren't named, such as most elements' outer s, or in no orbital, as between the atoms.", "The remaining notes are on the crystal's structure and ground state.", "In a crystal of molecules, the gap in r²SCAN+rVV10 was typically 35 to 45% narrower than by G₀W₀ in our tests."], "values": {"filled_shells": {"C 2p": {"electrons_per_atom": 2.7, "centre_eV": -4.69, "lower_mark_eV": -9.3, "upper_mark_eV": -1.1}, "H 1s": {"electrons_per_atom": 0.7, "centre_eV": -5.59, "lower_mark_eV": -9.5, "upper_mark_eV": -3.3}, "O 2p": {"electrons_per_atom": 4.4, "centre_eV": -3.75, "lower_mark_eV": -8.5, "upper_mark_eV": -1.4}, "N 2p": {"electrons_per_atom": 1.8, "centre_eV": -8.05, "lower_mark_eV": -8.6, "upper_mark_eV": -6.5}, "S 3p": {"electrons_per_atom": 3.8, "centre_eV": -2.85, "lower_mark_eV": -6.8, "upper_mark_eV": -0.2}}, "shares_within_0.3_eV_of_the_valence_band_top_percent": {"S 3p": 51, "C 2p": 39, "O 2p": 6, "N 2p": 1, "the rest": 3}, "shares_within_0.3_eV_of_the_conduction_band_bottom_percent": {"O 2p": 40, "C 2p": 27, "N 2p": 26, "S 3p": 4, "the rest": 3}, "shares_of_the_highest_filled_state_percent": {"S 3p": 54, "C 2p": 39, "O 2p": 5, "N 2p": 1, "the rest": 1}, "shares_of_the_lowest_empty_state_percent": {"O 2p": 41, "N 2p": 27, "C 2p": 26, "S 3p": 2, "H 1s": 1, "the rest": 3}}, "structure": {"cell": {"a": 11.942, "b": 13.364, "c": 4.045}, "sites": [["C", "4c", 0.1064, 0.3971, 0.2496], ["C", "4c", 0.1536, 0.4709, 0.449], ["C", "4c", 0.1686, 0.8838, 0.5366], ["C", "4c", 0.1707, 0.3161, 0.1578], ["C", "4c", 0.2189, 0.8091, 0.7337], ["C", "4c", 0.2356, 0.9651, 0.4502], ["H", "4c", 0.0206, 0.4018, 0.165], ["H", "4c", 0.1045, 0.5346, 0.5289], ["H", "4c", 0.1374, 0.2575, 0.0013], ["H", "4c", 0.2016, 0.0236, 0.2949], ["O", "4c", 0.0615, 0.7115, 0.713], ["O", "4c", 0.1977, 0.662, 0.0261], ["N", "4c", 0.1563, 0.7222, 0.8316], ["S", "2a", 0, 0, 0.1221], ["S", "4c", 0.0266, 0.8741, 0.4101]], "relaxed_in": "r²SCAN+rVV10", "starting_structure": "a measured one from the Crystallography Open Database"}, "ground_state": {"method": "r²SCAN+rVV10", "program": "our DFT code", "energy_above_hull_meV_per_atom": 447, "magnetic_order": "none"}, "run_times": {"this_property": ["Our DFT code, r²SCAN+rVV10 single point with density of states (58 atoms, 54 k-points, 350-point k-mesh for the density of states): 3.9 min on 16 vCPUs (Intel Xeon)."]}}